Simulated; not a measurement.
{"defect": "interstitial C", "place": "0.6 Å into the amorphous SiO₂ from interface 2, the C face, (000-1), of 4H-SiC under SiO₂", "stack": "SiO₂ on the polar faces of 4H-SiC (model 3)", "series": ["interstitial C in a stack of SiO₂ on the polar faces of 4H-SiC (model 3), by its depth at interface 2, the C face, (000-1), of 4H-SiC under SiO₂"], "model": "The clean cell has 280 atoms and is 11.1 × 11.1 Å in the plane. It repeats 15 Å of 4H-SiC and 12 Å of amorphous SiO₂, with no vacuum. In the plane the 4H-SiC has r²SCAN's lattice constant (a = 3.078 Å). The film is one small, fully bonded network of about 2.2 g/cm³, which stands in for the glass. Interface 1 has 11 Si–O bonds to the film, with one C adatom on a hollow between three Si (the H3 site). Interface 2 has six C–Si and three C–O bonds to the film. The cell is one of 48 networks that were annealed by switching bonds under a model of springs, with eight H atoms on chosen sorts of site. The learned potential PET-MAD relaxed the lowest, and r²SCAN chose among eight for a low energy, a clean gap, a small field in the channel and a usual density. The cell was aged until 47 anneals and pushes with PET-MAD proposed nothing that r²SCAN put 0.01 eV lower. r²SCAN then relaxed its atoms and its period. A real interface has many local structures, and this is only one.", "method": "Plane-wave PAW DFT in our DFT code, with waves that fade out about a cutoff of 510 eV and end at 561, the one k-point (¼, ¼, ¼) and 0.01 eV of Gaussian smearing. The meta-GGA r²SCAN and the screened hybrid HSE06 each relaxed all the atoms, at a fixed lattice. The learned potential PET-MAD, which knows no charge, relaxed 68 starts near this site and proposed 21 forms. Rough neutral single points, and then the relaxed states' orbitals, suggested which charges could be stable with the Fermi level between about -1.6 and 4.7 eV on HSE06's scale below. No charge past ±4 was tried, nor past ±2 in a cell that differs from the clean one only by an O atom or an added H. r²SCAN relaxed the likeliest forms, and some that were built by rule, with the charge +2, +1, 0, −1, −2, −3 or −4. In each charge that it held, it also relaxed any new form among the lowest two that another learned potential found from those forms and 32 or more distortions. That search had two rounds, whose starts and forms are counted together, repeats included. The second had more and other distortions, and handed up to twice as many forms to r²SCAN. HSE06 relaxed the lowest of them and further starts, with the charge +2, +1, 0, −1 or −2. Each charge's lowest state was then solved again, in every functional, with a free spin and a search for lower electronic states. A charge counts only if it stays at the defect. Its periodic images are removed by this study's own solution of Komsa and Pasquarello's model, with a Gaussian charge and a fitted dipole between layers of calculated permittivity, lined up at the far atoms. As a check, HSE06 relaxed each state again in a cell of twice the area, without that search. A layer's band edges are calculated apart, in the same functional on a k-mesh, and lined up by the potential at its inner atoms. They are the bulk material's, and lack a thin layer's confinement, though a monolayer's are those of the lone sheet. A crystal's have r²SCAN's shift from spin–orbit coupling, which nothing else has, and a glass's lie in the tails of its bands. No energy has vibrations or temperature.", "known_errors": "Against 10 measured levels of dangling bonds at Si and SiC under SiO₂, HSE06 was 0.58 eV off on average (28% of the gap). That failed our check, as it did no better between like cases than predicting no change. On Si its +1/0 levels were on average 0.31 eV too low (28%), and its 0/−1 levels 0.13 eV too high (12%). On SiC those of a C adatom over a second-layer C, which may not be the measured centre, were 2.01 eV too high (62%). On the hollow site, which was tried afterwards, its +1/0 level was 0.43 eV too low (13%), and its 0/−1 level 0.92 eV too high (28%). Against 46 measured levels of main-group defects in bulk crystals, placed in the middle of such stacks' channels, HSE06 gave a value for 43, and was 0.13 eV off on average (7% of the gap). That missed our marks, but beat predicting no change between like cases. Against 24 measured levels of transition metals placed likewise, HSE06 was 0.18 eV off on average (13% of the gap). That passed our check. Against 9 measured levels in insulators, which are less surely assigned, HSE06 gave a value for 7, and was 0.54 eV off on average (8% of the insulator's calculated gap), mostly too low. That missed our marks, but beat predicting no change between like cases. Against 36 measured valence offsets at insulators, HSE06 was 0.73 eV off on average (36% of their size), mostly too low. That missed our marks, but beat predicting no change between like cases. HSE06's isotropic hyperfine couplings were a median of 22% from 9 measured ones. That missed our marks, but beat predicting no change between like cases. This stack's HSE06 barrier for holes from 4H-SiC into amorphous SiO₂, at its (0001) face, is 0.30 eV (11%) under the median of 4 laboratories' measurements, which span 1.1 eV. This stack's HSE06 barrier for electrons from the valence edge of 4H-SiC into amorphous SiO₂, at its (0001) face, is 1.05 eV (18%) under one laboratory's measurement. A 4×4 k-mesh moved r²SCAN's formation energies of seven defects by up to 0.03 eV (about 1%) in a stack on Si that is 12 Å wide, and a Si vacancy's by 0.18 eV (about 5%) in one of 11 Å. The search for forms had one round unless the method says two, and it can miss a lower one, above all in a glass. After one round, a harder search put some charge over 0.1 eV lower in r²SCAN in 18 of 70 random defects, by 0.55 eV on average (19% of those formation energies) and up to 1.3. After two, a third round did so in 8 of 50 others, by 0.47 eV on average (23% of those formation energies) and up to 1.0. A state with fewer than two unpaired electrons had our DFT code's light search for lower electronic states, and its standard one lowered none of 180 such states. In 139 defects, VASP's r²SCAN levels on the same structures differed by 0.02 eV on average (0.8% of the first layer's HSE06 gap).", "notes": ["In HSE06 these atoms have left their sites in the clean stack, by up to 2.0 Å: in charge +2, +1, 0 and −2, O255; in charge −1, O235 and O255. The energies and levels of such a charge include that rearrangement.", "In HSE06's charge −2 one of the stack's own H atoms has left its bond (C4–H185), which makes another defect. Its energy and levels include that reaction.", "In HSE06's charge −1 the added atom has pushed one of the stack's own over 2 Å away. The place given is the added atom's, and the trap may lie several Å from it.", "The defect may have further levels in its own layer's wider gap, since a charge whose orbital lies in the bands of 4H-SiC can't be kept on it here.", "At a level outside the gap of 4H-SiC, one of the two charges would in time give its carrier to those bands. It stays at the defect here, since this thin cell's gap is wider or its own atoms hold it."], "conventions": "Edges, levels and orbitals count from each functional's own valence edge of 4H-SiC, where that layer comes nearest to the defect. A formation energy has the Fermi level there, and exchanges atoms with graphite. A solid element has its r²SCAN structure, a dense k-mesh, and no spin unless it's Cr, Mn, Fe, Co or Ni. Atoms keep their numbers in the clean stack. The near atoms' places count from the defect's centre, with z across the layers. Each is at its periodic image nearest that, so a bond may cross the cell's edge. An IAO charge is an atom's charge in our DFT code's intrinsic atomic orbitals. A distortion includes any shift of whole layers against each other, which so small a cell can exaggerate.", "band_edges_eV": {"HSE06": {"4H-SiC": {"valence": 0.0, "conduction": 3.13}, "amorphous SiO₂": {"valence": -2.62, "conduction": 4.85}}, "HISS": {"4H-SiC": {"valence": 0.0, "conduction": 3.67}, "amorphous SiO₂": {"valence": -2.98, "conduction": 5.56}}, "TASK": {"4H-SiC": {"valence": 0.0, "conduction": 2.96}, "amorphous SiO₂": {"valence": -2.41, "conduction": 6.08}}, "r²SCAN": {"4H-SiC": {"valence": 0.0, "conduction": 2.6}, "amorphous SiO₂": {"valence": -2.2, "conduction": 4.17}}, "G₀W₀ from HSE06, in the bulk crystal, on HSE06's scale, with no like correction to the defect's levels": {"known_error": "G₀W₀'s edges aren't shown to be better than the hybrids'. It has no vertex terms or vibrations, its gap of Si is 1.41 eV, or 26% over the 1.12 measured at room temperature, and a start from r²SCAN made seven crystals' gaps 6 to 15% narrower.", "4H-SiC": {"valence": -0.68, "conduction": 3.01}}}, "lowest held charges as the Fermi level rises through the gap of 4H-SiC": {"HSE06": ["+2", "0"], "HISS": ["+2", "0", "−2"], "TASK": ["+2", "0"], "r²SCAN": ["+2", "0"]}, "charge_transition_levels": [{"charges": "+2/+1", "eV": {"HSE06": 0.97, "HISS": 1.2, "TASK": 0.89, "r²SCAN": 0.53}, "against 4H-SiC": {"in the gap": ["HSE06", "HISS", "TASK", "r²SCAN"]}, "in_HSE06": {"both_charges_can_be_the_lowest": false, "mass_weighted_distortion_angstrom_root_u": 5.3, "note": "The two charges differ in their bonds, so the distortion and any relaxation energy include that rebonding, which may have a barrier.", "from the edges of 4H-SiC, eV": {"over_valence": 0.97, "under_conduction": 2.16}, "from the edges of amorphous SiO₂, eV": {"over_valence": 3.59, "under_conduction": 3.88}, "at the fixed atoms of charge +2": {"vertical_level_eV": 2.76, "relaxation_energy_eV": 1.79}, "eV in a cell of twice the area": 1.0}}, {"charges": "+2/0", "eV": {"HSE06": 0.65, "HISS": 0.83, "TASK": 0.54, "r²SCAN": 0.3}, "against 4H-SiC": {"in the gap": ["HSE06", "HISS", "TASK", "r²SCAN"]}, "in_HSE06": {"both_charges_can_be_the_lowest": true, "mass_weighted_distortion_angstrom_root_u": 6.6, "note": "The two charges differ in their bonds, so the distortion and any relaxation energy include that rebonding, which may have a barrier.", "from the edges of 4H-SiC, eV": {"over_valence": 0.65, "under_conduction": 2.49}, "from the edges of amorphous SiO₂, eV": {"over_valence": 3.27, "under_conduction": 4.21}, "eV in a cell of twice the area": 0.65}}, {"charges": "+1/0", "eV": {"HSE06": 0.32, "HISS": 0.45, "TASK": 0.2, "r²SCAN": 0.06}, "against 4H-SiC": {"in the gap": ["HSE06", "HISS", "TASK", "r²SCAN"]}, "in_HSE06": {"both_charges_can_be_the_lowest": false, "mass_weighted_distortion_angstrom_root_u": 1.9, "from the edges of 4H-SiC, eV": {"over_valence": 0.32, "under_conduction": 2.82}, "from the edges of amorphous SiO₂, eV": {"over_valence": 2.94, "under_conduction": 4.53}, "at the fixed atoms of charge +1": {"vertical_level_eV": 1.37, "relaxation_energy_eV": 1.05}, "at the fixed atoms of charge 0": {"vertical_level_eV": -0.03}, "eV in a cell of twice the area": 0.31}}, {"charges": "0/−1", "eV": {"HSE06": 3.47, "HISS": 3.81, "TASK": 3.35, "r²SCAN": 2.89}, "against 4H-SiC": {"over the conduction edge": ["HSE06", "HISS", "TASK", "r²SCAN"]}, "in_HSE06": {"both_charges_can_be_the_lowest": false, "mass_weighted_distortion_angstrom_root_u": 11.4, "note": "The two charges differ in their bonds, so the distortion and any relaxation energy include that rebonding, which may have a barrier.", "from the edges of 4H-SiC, eV": {"over_valence": 3.47, "under_conduction": -0.33}, "from the edges of amorphous SiO₂, eV": {"over_valence": 6.09, "under_conduction": 1.39}, "at the fixed atoms of charge −1": {"vertical_level_eV": 1.32, "relaxation_energy_eV": 2.14}, "eV in a cell of twice the area": 3.43}}, {"charges": "0/−2", "eV": {"HSE06": 3.27, "HISS": 3.65, "TASK": 3.14, "r²SCAN": 2.81}, "against 4H-SiC": {"over the conduction edge": ["HSE06", "TASK", "r²SCAN"], "in the gap": ["HISS"]}, "in_HSE06": {"both_charges_can_be_the_lowest": true, "mass_weighted_distortion_angstrom_root_u": 17.8, "note": "The two charges differ in their bonds, so the distortion and any relaxation energy include that rebonding, which may have a barrier.", "from the edges of 4H-SiC, eV": {"over_valence": 3.27, "under_conduction": -0.13}, "from the edges of amorphous SiO₂, eV": {"over_valence": 5.89, "under_conduction": 1.58}, "eV in a cell of twice the area": 3.28}}, {"charges": "−1/−2", "eV": {"HSE06": 3.07, "HISS": 3.49, "TASK": 2.93, "r²SCAN": 2.73}, "against 4H-SiC": {"in the gap": ["HSE06", "HISS", "TASK"], "over the conduction edge": ["r²SCAN"]}, "in_HSE06": {"both_charges_can_be_the_lowest": false, "mass_weighted_distortion_angstrom_root_u": 21.7, "note": "The two charges differ in their bonds, so the distortion and any relaxation energy include that rebonding, which may have a barrier.", "from the edges of 4H-SiC, eV": {"over_valence": 3.07, "under_conduction": 0.06}, "from the edges of amorphous SiO₂, eV": {"over_valence": 5.69, "under_conduction": 1.78}, "at the fixed atoms of charge −2": {"vertical_level_eV": 1.37, "relaxation_energy_eV": 1.7}, "eV in a cell of twice the area": 3.13}}], "U = E(q+1) + E(q−1) − 2E(q), in eV, by q": {"+1": {"HSE06": -0.65, "HISS": -0.75, "TASK": -0.69, "r²SCAN": -0.46}, "0": {"HSE06": 3.15, "HISS": 3.36, "TASK": 3.15, "r²SCAN": 2.82}, "−1": {"HSE06": -0.39, "HISS": -0.32, "TASK": -0.42, "r²SCAN": -0.16}}, "charge_states": [{"charge": "+2", "formation_energy_eV": {"HSE06": 0.57, "HISS": 0.28, "r²SCAN": 1.25}, "in_HSE06": {"net_spin_moment_mu_B": 0, "atoms": [{"atom": "C281", "bonds_angstrom": {"O255": 1.135, "C11": 1.346}, "bond_angles_degrees": [173.1], "iao_charge": 0.53}, {"atom": "C11", "bonds_angstrom": {"C281": 1.346, "Si21": 1.965, "Si16": 1.982, "Si27": 1.993}, "bond_angles_degrees": [98.2, 107.5, 109.1, 109.5, 110.0, 122.0], "iao_charge": -0.77, "iao_charge_in_the_clean_stack": -0.57}, {"atom": "O255", "bonds_angstrom": {"C281": 1.135}, "iao_charge": -0.17, "iao_charge_in_the_clean_stack": -0.66}, {"atom": "Si197", "bonds_angstrom": {"O258": 1.638, "O235": 1.661, "C1": 1.792, "O251": 1.841}, "bond_angles_degrees": [84.1, 104.5, 108.0, 109.1, 125.3, 127.3], "iao_charge": 1.6, "iao_charge_in_the_clean_stack": 1.64}], "new_bonds_angstrom": {"C11–C281": 1.35, "Si197–O251": 1.84, "O255–C281": 1.13}, "broken_bonds_angstrom": {"C11–O255": 2.48, "Si197–O255": 3.24}, "largest_move_of_a_host_atom_angstrom": {"within 5 Å": 1.52, "beyond": 0.23}, "localised_orbitals": [{"eV": 2.41, "spin": "both", "filling": 0.0, "share_on_the_near_atoms": 0.64, "largest_shares": {"C281": 0.21, "O255": 0.12, "C11": 0.06, "Si27": 0.06}}, {"eV": 2.64, "spin": "both", "filling": 0.0, "share_on_the_near_atoms": 0.69, "largest_shares": {"C281": 0.26, "O255": 0.15, "C11": 0.06, "Si16": 0.06}}], "included_correction_for_periodic_images_eV": 0.53, "near_atoms_angstrom": {"C281": [0.33, -0.05, -0.02], "O255": [0.56, 0.31, -1.07], "C11": [0.17, -0.36, 1.28], "O235": [-1.38, 2.11, -0.13], "Si16": [-1.17, 0.86, 2.09], "O258": [-2.13, -0.05, -1.54], "Si197": [-2.52, 0.92, -0.28], "Si27": [2.0, 0.11, 1.92], "Si21": [-0.27, -2.18, 1.87], "C2": [-0.87, 2.48, 1.24], "O226": [2.04, -1.87, -1.09], "H184": [2.37, 1.79, 0.17], "C1": [-2.81, 0.36, 1.4], "C5": [2.3, 1.82, 1.27], "H185": [-2.03, -2.59, 0.23], "C4": [-1.98, -2.59, 1.32], "Si196": [1.26, -3.29, -0.8], "O251": [-4.15, 1.04, -1.13]}}, "change of HSE06's formation energy in a cell of twice the area, eV": -0.06, "higher_forms_without_the_electronic_search": {"r²SCAN": [{"eV_higher": 1.1, "net_spin_moment_mu_B": 0, "new_bonds_angstrom": {"C11–C281": 1.52, "Si197–O251": 1.84, "O235–C281": 1.42, "O255–C281": 1.2}, "broken_bonds_angstrom": {"C2–O235": 2.8, "C11–O255": 2.43, "Si197–O255": 3.68}}]}}, {"charge": "+1", "formation_energy_eV": {"HSE06": 1.55, "HISS": 1.48, "r²SCAN": 1.77}, "in_HSE06": {"net_spin_moment_mu_B": 1, "atoms": [{"atom": "C281", "bonds_angstrom": {"O255": 1.181, "C11": 1.436, "Si197": 2.054}, "bond_angles_degrees": [107.3, 109.9, 140.1], "iao_charge": 0.23}, {"atom": "O255", "bonds_angstrom": {"C281": 1.181}, "iao_charge": -0.23, "iao_charge_in_the_clean_stack": -0.66}, {"atom": "C11", "bonds_angstrom": {"C281": 1.436, "Si27": 1.913, "Si21": 1.931, "Si16": 1.942}, "bond_angles_degrees": [100.9, 107.7, 110.1, 111.1, 111.2, 115.5], "iao_charge": -0.78, "iao_charge_in_the_clean_stack": -0.57}, {"atom": "Si197", "bonds_angstrom": {"O258": 1.592, "O235": 1.657, "C1": 1.831, "C281": 2.054}, "bond_angles_degrees": [85.5, 97.6, 104.9, 106.0, 120.9, 129.2], "iao_charge": 1.51, "iao_charge_in_the_clean_stack": 1.64}], "new_bonds_angstrom": {"C11–C281": 1.44, "Si197–C281": 2.05, "O255–C281": 1.18}, "broken_bonds_angstrom": {"C11–O255": 2.46, "Si197–O255": 2.7}, "largest_move_of_a_host_atom_angstrom": {"within 5 Å": 1.46, "beyond": 0.13}, "hirshfeld_spins": {"O255": 0.31, "C281": 0.2, "Si197": 0.13, "C11": 0.1}, "hyperfine_couplings_MHz": [{"atom": "O255", "isotope": "O-17", "isotropic": -29.3, "principal_values": [-146.2, 26.7, 31.6]}, {"atom": "Si197", "isotope": "Si-29", "isotropic": -79.6, "principal_values": [-122.5, -58.4, -58.0]}, {"atom": "C11", "isotope": "C-13", "isotropic": 52.7, "principal_values": [36.8, 38.9, 82.3]}, {"atom": "C281", "isotope": "C-13", "isotropic": 8.6, "principal_values": [-18.8, -10.8, 55.4]}], "localised_orbitals": [{"eV": 0.88, "spin": "down", "filling": 0.0, "share_on_the_near_atoms": 0.9, "largest_shares": {"O255": 0.27, "C281": 0.21, "Si197": 0.13, "C11": 0.1}}, {"eV": 2.97, "spin": "up", "filling": 0.0, "share_on_the_near_atoms": 0.73, "largest_shares": {"C281": 0.29, "O255": 0.15, "C11": 0.06, "Si21": 0.05}}, {"eV": 3.13, "spin": "down", "filling": 0.0, "share_on_the_near_atoms": 0.65, "largest_shares": {"C281": 0.24, "O255": 0.14, "C11": 0.05, "Si21": 0.04}}], "included_correction_for_periodic_images_eV": 0.12, "near_atoms_angstrom": {"C281": [0.02, -0.05, -0.02], "O255": [0.66, 0.17, -0.99], "C11": [0.2, -0.34, 1.37], "Si197": [-1.88, 0.71, -0.24], "O235": [-1.17, 2.19, -0.07], "Si16": [-1.1, 0.85, 2.18], "O258": [-2.18, 0.11, -1.69], "Si27": [1.98, 0.11, 1.91], "Si21": [-0.25, -2.14, 1.9], "C2": [-0.78, 2.5, 1.33], "H184": [2.35, 1.8, 0.2], "O226": [2.03, -1.93, -1.1], "C1": [-2.71, 0.36, 1.35], "C5": [2.32, 1.83, 1.29], "H185": [-1.99, -2.61, 0.24], "C4": [-1.95, -2.6, 1.34], "Si196": [1.22, -3.29, -0.76]}}, "change of HSE06's formation energy in a cell of twice the area, eV": -0.04, "higher_forms_without_the_electronic_search": {"r²SCAN": [{"eV_higher": 1.11, "net_spin_moment_mu_B": 1, "new_bonds_angstrom": {"Si197–O251": 1.94, "O255–C281": 1.13}, "broken_bonds_angstrom": {"C11–O255": 3.59, "Si197–O255": 3.61}}, {"eV_higher": 2.48, "net_spin_moment_mu_B": 1, "new_bonds_angstrom": {"Si196–C281": 2.05, "Si202–C281": 1.93, "O226–C281": 1.18}, "broken_bonds_angstrom": {"Si196–O226": 2.88, "Si202–O226": 2.76}}, {"eV_higher": 3.38, "net_spin_moment_mu_B": 1, "new_bonds_angstrom": {"Si197–C281": 1.89, "O255–C281": 1.2}, "broken_bonds_angstrom": {"Si197–O255": 2.8}}]}}, {"charge": "0", "formation_energy_eV": {"HSE06": 1.87, "HISS": 1.93, "r²SCAN": 1.84}, "in_HSE06": {"net_spin_moment_mu_B": 0, "atoms": [{"atom": "C281", "bonds_angstrom": {"O255": 1.218, "C11": 1.48, "Si197": 1.879}, "bond_angles_degrees": [111.6, 120.0, 124.7], "iao_charge": 0.1}, {"atom": "C11", "bonds_angstrom": {"C281": 1.48, "Si27": 1.866, "Si21": 1.88, "Si16": 1.917}, "bond_angles_degrees": [96.7, 108.5, 109.5, 112.1, 112.7, 116.3], "iao_charge": -0.83, "iao_charge_in_the_clean_stack": -0.57}, {"atom": "O255", "bonds_angstrom": {"C281": 1.218}, "iao_charge": -0.42, "iao_charge_in_the_clean_stack": -0.66}, {"atom": "Si197", "bonds_angstrom": {"O258": 1.606, "O235": 1.681, "C281": 1.879, "C1": 1.887}, "bond_angles_degrees": [92.7, 102.3, 105.6, 106.4, 119.9, 124.6], "iao_charge": 1.45, "iao_charge_in_the_clean_stack": 1.64}], "new_bonds_angstrom": {"C11–C281": 1.48, "Si197–C281": 1.88, "O255–C281": 1.22}, "broken_bonds_angstrom": {"C11–O255": 2.39, "Si197–O255": 2.7}, "largest_move_of_a_host_atom_angstrom": {"within 5 Å": 1.53, "beyond": 0.15}, "included_correction_for_periodic_images_eV": 0.0, "near_atoms_angstrom": {"C281": [0.0, 0.0, 0.0], "O255": [0.88, 0.24, -0.8], "C11": [0.22, -0.36, 1.42], "Si197": [-1.73, 0.68, -0.28], "Si16": [-1.08, 0.83, 2.16], "O235": [-1.22, 2.27, -0.08], "Si27": [1.96, 0.09, 1.91], "O258": [-2.17, 0.16, -1.73], "Si21": [-0.23, -2.12, 1.91], "C2": [-0.78, 2.5, 1.32], "H184": [2.34, 1.77, 0.22], "C1": [-2.69, 0.36, 1.32], "O226": [2.04, -1.97, -1.13], "C5": [2.33, 1.83, 1.32], "H185": [-1.97, -2.6, 0.25], "C4": [-1.94, -2.6, 1.35], "Si196": [1.22, -3.3, -0.76]}}, "change of HSE06's formation energy in a cell of twice the area, eV": -0.05, "higher_forms_without_the_electronic_search": {"r²SCAN": [{"eV_higher": 0.52, "net_spin_moment_mu_B": 0, "new_bonds_angstrom": {"C11–Si197": 2.02, "O255–C281": 1.13}, "broken_bonds_angstrom": {"C11–O255": 4.45, "Si197–O255": 3.76}}, {"eV_higher": 1.22, "net_spin_moment_mu_B": 0, "new_bonds_angstrom": {"C11–C281": 1.49, "O235–C281": 1.35, "O255–C281": 1.21}, "broken_bonds_angstrom": {"C2–O235": 3.14, "C11–O255": 2.41, "Si197–O255": 3.73}}, {"eV_higher": 2.56, "net_spin_moment_mu_B": 0, "new_bonds_angstrom": {"Si196–C281": 1.97, "Si202–C281": 1.87, "O226–C281": 1.21}, "broken_bonds_angstrom": {"Si196–O226": 2.77, "Si202–O226": 2.77}}]}}, {"charge": "−1", "formation_energy_eV": {"HSE06": 5.33, "HISS": 5.74, "r²SCAN": 4.72}, "in_HSE06": {"net_spin_moment_mu_B": 1, "atoms": [{"atom": "C281", "bonds_angstrom": {"O255": 1.245, "O235": 1.277, "C11": 1.48}, "bond_angles_degrees": [115.8, 120.3, 123.7], "iao_charge": 0.6}, {"atom": "Si197", "bonds_angstrom": {"O258": 1.666, "O235": 1.69, "C1": 1.892}, "bond_angles_degrees": [89.1, 115.5, 118.7], "iao_charge": 1.14, "iao_charge_in_the_clean_stack": 1.64}, {"atom": "C2", "bonds_angstrom": {"Si16": 1.786, "Si17": 1.803, "Si19": 1.803}, "bond_angles_degrees": [109.9, 111.3, 111.3], "iao_charge": -1.19, "iao_charge_in_the_clean_stack": -0.56}, {"atom": "O235", "bonds_angstrom": {"C281": 1.277, "Si197": 1.69}, "bond_angles_degrees": [133.6], "iao_charge": -0.51, "iao_charge_in_the_clean_stack": -0.66}, {"atom": "C11", "bonds_angstrom": {"C281": 1.48, "Si27": 1.881, "Si21": 1.913, "Si16": 1.935}, "bond_angles_degrees": [98.8, 105.2, 109.3, 109.9, 110.7, 122.2], "iao_charge": -0.85, "iao_charge_in_the_clean_stack": -0.57}, {"atom": "O255", "bonds_angstrom": {"C281": 1.245, "Si202": 2.005}, "bond_angles_degrees": [126.5], "iao_charge": -0.5, "iao_charge_in_the_clean_stack": -0.66}], "new_bonds_angstrom": {"C11–C281": 1.48, "Si202–O255": 2.01, "O235–C281": 1.28, "O255–C281": 1.25}, "broken_bonds_angstrom": {"C2–O235": 3.11, "C11–O255": 2.41, "Si197–O255": 3.79}, "largest_move_of_a_host_atom_angstrom": {"within 5 Å": 2.03, "beyond": 0.55}, "hirshfeld_spins": {"Si197": 0.59}, "hyperfine_couplings_MHz": [{"atom": "Si197", "isotope": "Si-29", "isotropic": -1037.1, "principal_values": [-1164.4, -974.3, -972.6]}, {"atom": "C1", "isotope": "C-13", "isotropic": 57.1, "principal_values": [49.3, 49.5, 72.4]}, {"atom": "O235", "isotope": "O-17", "isotropic": -51.8, "principal_values": [-58.3, -48.7, -48.4]}, {"atom": "O251", "isotope": "O-17", "isotropic": -34.1, "principal_values": [-42.3, -29.9, -29.9]}], "localised_orbitals": [{"eV": 0.8, "spin": "up", "filling": 1.0, "share_on_the_near_atoms": 0.72, "largest_shares": {"Si197": 0.27, "C2": 0.25, "C1": 0.07, "O235": 0.05}}, {"eV": 1.27, "spin": "down", "filling": 1.0, "share_on_the_near_atoms": 0.65, "largest_shares": {"C2": 0.53}}, {"eV": 1.64, "spin": "up", "filling": 1.0, "share_on_the_near_atoms": 0.72, "largest_shares": {"C2": 0.31, "Si197": 0.26}}], "included_correction_for_periodic_images_eV": 0.1, "near_atoms_angstrom": {"C281": [0.48, 0.06, -0.11], "O235": [-0.52, 0.38, -0.84], "C11": [0.27, -0.31, 1.31], "O255": [1.6, 0.2, -0.63], "Si197": [-2.16, 0.64, -0.52], "Si16": [-1.04, 0.94, 1.98], "Si21": [-0.21, -2.08, 1.84], "Si27": [1.98, 0.14, 1.97], "O226": [1.87, -2.03, -1.14], "C2": [-0.66, 2.57, 1.37], "C1": [-2.7, 0.37, 1.27], "H184": [2.37, 1.87, 0.33], "O258": [-2.54, -0.53, -1.65], "H185": [-1.99, -2.58, 0.22], "C5": [2.36, 1.87, 1.42], "Si202": [3.11, -1.11, -0.58], "C4": [-1.93, -2.58, 1.32], "Si196": [1.17, -3.4, -0.75], "Si19": [0.99, 3.06, 1.9], "Si17": [-1.9, 3.77, 1.88]}}, "change of HSE06's formation energy in a cell of twice the area, eV": -0.09, "higher_forms_without_the_electronic_search": {"r²SCAN": [{"eV_higher": 0.2, "net_spin_moment_mu_B": 1, "new_bonds_angstrom": {"C11–C281": 1.5, "Si197–C281": 1.85, "O255–C281": 1.26}, "broken_bonds_angstrom": {"C11–O255": 2.41, "Si197–O255": 2.7}}, {"eV_higher": 0.68, "net_spin_moment_mu_B": 1, "new_bonds_angstrom": {"C4–C281": 1.58, "H185–C281": 1.09, "Si196–C281": 2.04, "O255–C281": 1.46}, "broken_bonds_angstrom": {"C4–H185": 2.23, "C11–O255": 2.5}}, {"eV_higher": 0.81, "net_spin_moment_mu_B": 1, "new_bonds_angstrom": {"C11–Si197": 1.98, "Si197–C281": 1.96, "O255–C281": 1.18}, "broken_bonds_angstrom": {"C1–Si197": 2.67, "C11–O255": 3.63, "Si197–O255": 2.81}}]}}, {"charge": "−2", "formation_energy_eV": {"HSE06": 8.4, "HISS": 9.23, "r²SCAN": 7.45}, "in_HSE06": {"net_spin_moment_mu_B": 0, "atoms": [{"atom": "C281", "bonds_angstrom": {"H185": 1.094, "O255": 1.406, "C4": 1.576, "Si196": 2.044}, "bond_angles_degrees": [101.5, 104.8, 106.2, 108.8, 113.2, 120.7], "iao_charge": -0.2}, {"atom": "C4", "bonds_angstrom": {"C281": 1.576, "Si21": 1.865, "Si18": 1.873, "Si30": 1.887}, "bond_angles_degrees": [92.8, 106.5, 107.7, 112.2, 116.1, 120.3], "iao_charge": -0.81, "iao_charge_in_the_clean_stack": -1.0}, {"atom": "H185", "bonds_angstrom": {"C281": 1.094}, "iao_charge": 0.17, "iao_charge_in_the_clean_stack": 0.21}, {"atom": "C11", "bonds_angstrom": {"Si16": 1.803, "Si27": 1.818, "Si21": 1.821}, "bond_angles_degrees": [108.5, 110.5, 110.9], "iao_charge": -1.14, "iao_charge_in_the_clean_stack": -0.57}, {"atom": "O255", "bonds_angstrom": {"C281": 1.406, "Si197": 1.658}, "bond_angles_degrees": [135.8], "iao_charge": -0.64, "iao_charge_in_the_clean_stack": -0.66}], "new_bonds_angstrom": {"C4–C281": 1.58, "H185–C281": 1.09, "Si196–C281": 2.04, "O255–C281": 1.41}, "broken_bonds_angstrom": {"C4–H185": 2.19, "C11–O255": 2.88}, "largest_move_of_a_host_atom_angstrom": {"within 5 Å": 1.73, "beyond": 0.55}, "localised_orbitals": [{"eV": 1.37, "spin": "both", "filling": 1.0, "share_on_the_near_atoms": 0.69, "largest_shares": {"C8": 0.16, "C281": 0.12, "C11": 0.12, "O255": 0.06}}, {"eV": 1.7, "spin": "both", "filling": 1.0, "share_on_the_near_atoms": 0.7, "largest_shares": {"C11": 0.32, "O255": 0.12, "C281": 0.06, "C8": 0.05}}], "included_correction_for_periodic_images_eV": 0.47, "near_atoms_angstrom": {"C11": [0.13, -0.37, 1.44], "Si197": [-1.63, 0.31, -0.2], "O235": [-0.89, 1.88, -0.03], "O255": [-1.52, -1.25, -0.75], "Si16": [-1.05, 0.78, 2.17], "Si27": [1.84, 0.08, 1.88], "O226": [1.72, -1.81, -1.0], "C281": [-1.31, -2.51, -0.17], "C2": [-0.71, 2.41, 1.32], "Si21": [-0.18, -2.06, 2.02], "H184": [2.29, 1.8, 0.24], "O258": [-2.38, 0.73, -1.62], "C1": [-2.69, 0.33, 1.37], "Si196": [0.61, -3.03, -0.64], "C5": [2.32, 1.82, 1.33], "C4": [-1.83, -2.6, 1.32], "H185": [-1.88, -3.21, -0.78], "Si30": [-3.11, -1.37, 1.96], "Si18": [-2.33, -4.31, 1.91]}}, "change of HSE06's formation energy in a cell of twice the area, eV": -0.02, "higher_forms_without_the_electronic_search": {"r²SCAN": [{"eV_higher": 0.28, "net_spin_moment_mu_B": 0, "new_bonds_angstrom": {"C11–C281": 1.49, "Si202–O255": 1.88, "O235–C281": 1.26, "O255–C281": 1.28}, "broken_bonds_angstrom": {"C2–O235": 3.27, "C11–O255": 2.42, "Si197–O255": 3.83}}, {"eV_higher": 3.22, "net_spin_moment_mu_B": 0, "new_bonds_angstrom": {"Si196–C281": 1.89, "Si202–C281": 1.82, "O226–C281": 1.27}, "broken_bonds_angstrom": {"Si196–O226": 2.73, "Si202–O226": 2.77}}]}}], "to_add_to_HSE06's_formation_energies_eV": {"with C from 4H-SiC that is in equilibrium with the element Si": 0.55}, "charges_tried_and_not_held": {"r²SCAN": {"−3": "an electron lay in the stack's own empty states, wholly or in part", "−4": "an electron lay in the stack's own empty states, wholly or in part"}}, "agreement_of_the_functionals": {"formation_energies_of_one_sign": "5 of 5"}, "run_times": ["r²SCAN relaxation in our DFT code, 36 runs (280 to 281 atoms): 40 to 977 s each on 16 vCPUs (AMD EPYC, AMD EPYC 9755, Intel Xeon, Intel Xeon 6975P-C).", "search of the defect's forms with the learned potential PET-MAD, 2 runs (281 atoms): 725 to 762 s each on 16 vCPUs (AMD EPYC, Intel Xeon).", "r²SCAN single point with a search for lower states in our DFT code, 7 runs (280 to 281 atoms): 90 to 291 s each on 16 vCPUs (AMD EPYC, AMD EPYC 9755, Intel Xeon, Intel Xeon 6975P-C).", "r²SCAN rough single points on the proposed forms in our DFT code, 6 runs (281 atoms): 61 to 156 s each on 16 vCPUs (AMD EPYC, Intel Xeon).", "relaxations with a learned potential, and not DFT, 9 runs (281 atoms): 8 to 26 s each on one shared H100.", "HSE06 relaxation in our DFT code (280 atoms): 263 s on 16 vCPUs (AMD EPYC).", "HSE06 single point with a search for lower states in our DFT code (280 atoms): 31 s on one H200.", "HSE06 relaxation in our DFT code, 10 runs (281 to 561 atoms): 15 to 79 s each on one H100.", "HSE06 single point with a search for lower states in our DFT code, 10 runs (281 atoms): 508 to 1,226 s each on 32 vCPUs (AMD EPYC, Intel Xeon).", "HISS single point with a search for lower states in our DFT code, 5 runs (281 atoms): 560 to 1,927 s each on 32 vCPUs (AMD EPYC, Intel Xeon).", "HISS single point with a search for lower states in our DFT code (280 atoms): 70 s on one H200.", "TASK single point with a search for lower states in our DFT code, 6 runs (280 to 281 atoms): 89 to 637 s each on 16 vCPUs (AMD EPYC, Intel Xeon).", "HSE06 relaxation in our DFT code (560 atoms): 70 s on one H200."]}